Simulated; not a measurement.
{"formula": "BaZn2(PO4)2", "space_group": "P2_1/c", "property": "lattice thermal conductivity", "of": {"temperature_K": 600}, "method": {"name": "the phonons' Boltzmann equation with three-phonon, four-phonon and isotope scattering, and wave-like tunnelling between branches, on forces from r²SCAN", "program": "The DFT code, phono3py 4.13 and FourPhonon 1.3, with our own scripts for the force constants", "known_error": "In our tests near 300 K, some in PBEsol, crystals that were too anharmonic for this method or had imaginary modes came out at 0.3 to 4 times the measured value."}, "notes": ["An element's sites are numbered in the order in which the structure lists them.", "Wavevectors q are in the reciprocal axes of the conventional cell.", "The remaining notes are on the crystal's structure and ground state.", "The gap in r²SCAN is typically 20 to 30% too narrow, by our tests."], "caution": "Some of these results are doubtful; see the notes after them.", "values": {"conductivity_W_per_m_K": null}, "structure": {"cell": {"a": 8.594, "b": 9.773, "c": 9.141, "beta": 91.41}, "sites": [["Ba", "4e", 0.2466, 0.0843, 0.1041], ["Zn", "4e", 0.085, 0.6814, 0.0586], ["Zn", "4e", 0.4271, 0.0745, 0.7102], ["P", "4e", 0.0578, 0.0888, 0.742], ["P", "4e", 0.4528, 0.7029, 0.0734], ["O", "4e", 0.0058, 0.0513, 0.3076], ["O", "4e", 0.045, 0.6328, 0.6294], ["O", "4e", 0.0521, 0.1921, 0.6159], ["O", "4e", 0.226, 0.0799, 0.8042], ["O", "4e", 0.297, 0.6528, 0.0096], ["O", "4e", 0.4216, 0.1933, 0.5443], ["O", "4e", 0.4446, 0.6462, 0.6237], ["O", "4e", 0.4947, 0.1111, 0.2962]], "relaxed_in": "r²SCAN", "starting_structure": "a measured one from the Crystallography Open Database"}, "ground_state": {"method": "r²SCAN", "program": "dft", "energy_above_hull_meV_per_atom": 0, "magnetic_order": "none"}, "notes_on_the_results": {"notes": ["The conductivity isn't settled, since the calculation gives its phonons a mean width of 11.6% of their frequencies, which is too wide for the method, whose limit is 8%. That width may be the method's error, since the crystal has stiff bonds, with phonons up to 1148 cm⁻¹, and where such bonds swing, as in a molecular ion, this method can overstate four-phonon scattering. Without four-phonon scattering, whose calculated rates are unsure once they are so high, the mean width would be 5.5%. The fitted force constants give no imaginary phonon.", "The solution itself came to 0.80 W/(m K), as a mean over directions. That and the figures below may be far off, and count as no values. In our tests, crystals that were too anharmonic mostly came out at 0.4 to 0.9 times their measured conductivities, but CuI at 4 times. The force constants were fitted to the forces in 70 randomly displaced supercells, with Born charges found by perturbation theory with r²SCAN.", "By direction, the solution came to 0.85 W/(m K) along a, 0.75 along b and 0.80 along c, and its principal values are 0.75, 0.75 and 0.90. The lowest lies along b.", "The heat capacity is 2.46 MJ/(m³ K). In displacements as large as classical thermal motion's, the cubic forces are 20% of the harmonic ones. The strongest bonds set that figure, which says little of a loosely held atom. Over all the modes, most of which carry little heat, the phonons' widths are on average 11.6% of their frequencies, and would be 5.5% without four-phonon scattering. Four-phonon collisions make 46% of the scattering of those that carry the heat.", "Half of the heat is carried by phonons below 33 cm⁻¹, and nine tenths below 105, in a spectrum that reaches 1148 and whose widest gap runs from 652 to 954. Half is carried by free paths of over 8.4 nm, in modes that hold 0.31% of the heat capacity. Half is carried by phonons that are faster than 2.2 km/s, and half by those that live longer than 3.5 ps. These medians follow whichever modes still carry the heat, so more scattering can raise them.", "By frequency, in steps of 20 cm⁻¹ from zero, the shares of the heat are 13, 54, 13, 5, 4, 2, 1, 1, 1 and 1%, with 5% above 200. By branch, counted from the lowest at each wavevector, the first 6 carry 30, 38, 10, 1, 1 and 1%, and the other 150 together 20%.", "These are the 8 modes with the largest shares of the heat on this mesh of 75 wavevectors, each with its number of equivalent wavevectors, its frequency, speed and lifetime, and their joint share: branch 2 at q = (1/5, 0, 0), ×2, 21 cm⁻¹, 2.8 km/s, 15 ps, 9.0%; branch 2 at q = (0, 0, 1/5), ×2, 19 cm⁻¹, 2.7 km/s, 10 ps, 5.0%; branch 1 at q = (1/5, 0, 0), ×2, 16 cm⁻¹, 2.2 km/s, 12 ps, 4.3%; branch 1 at q = (0, 0, 1/5), ×2, 16 cm⁻¹, 2.4 km/s, 9.9 ps, 4.1%; branch 2 at q = (0, 1/3, 0), ×2, 32 cm⁻¹, 2.5 km/s, 4.7 ps, 3.8%; branch 2 at q = (0, 1/3, 1/5), ×4, 33 cm⁻¹, 2.4 km/s, 3.5 ps, 3.8%; branch 3 at q = (0, 0, 1/5), ×2, 30 cm⁻¹, 3.9 km/s, 3.4 ps, 3.5%; branch 1 at q = (1/5, 1/3, −1/5), ×4, 34 cm⁻¹, 2.2 km/s, 4.3 ps, 3.3%. The modes nearest Γ also stand for the longer waves that the mesh misses, so their shares, and those of the lowest frequencies, depend on the mesh. The four-phonon rates are sampled at random, so the lifetime and share of a mode that is scattered mostly that way can be far off.", "It would be 43% higher without four-phonon scattering, the same with one isotope of each element, and the same by relaxation times, which treat every collision as resisting the flow. Tunnelling between modes gives 65% of it, or 0.52 W/(m K), which is left out of the shares of the heat above. Our own correction for the longest sound waves, which phono3py's mesh samples poorly, gives 7% of the conductivity. In grains of 100 nm, whose walls scatter every phonon, it is 0.77 W/(m K), or 96% as much. That includes 0.52 W/(m K) of tunnelling, which was calculated again with the walls' scattering added to the modes' widths. Of the heat in those grains, tunnelling aside, half is carried below 34 cm⁻¹ and nine tenths below 120, and the lowest three branches carry 76%. With tunnelling, the conductivity within such a grain is 0.80 W/(m K) along a, 0.73 along b and 0.77 along c. Tunnelling isn't calculated again for the mean values without four-phonon scattering and with one isotope of each element, but is held at 0.52 W/(m K).", "By the fitted force constants, the lowest optical mode at Γ is 50 cm⁻¹, with 46% of its kinetic energy on O (18% on O2), 33% on Zn (20% on Zn2 and 13% on Zn1) and 13% on P; and the lowest mode of the waves that double the cell, at q = (1/2, 0, 0), is 35 cm⁻¹, moving the atoms mostly along c, with 35% of its kinetic energy on Ba, 30% on O (11% on O2), 23% on Zn (21% on Zn1) and 12% on P (12% on P1). Under 40 cm⁻¹ the fit can be off by tens of cm⁻¹, and can hide a weak instability. A mode can be low because its atoms are heavy, so these shares needn't show which atom is held most loosely.", "At 600 K its phonons are strongly damped. Heat then also shifts their frequencies, which is left out, and can change the value by a third or more. The widths and the four-phonon share may be too high, and the conductivity too low, since the crystal has stiff bonds, with phonons up to 1148 cm⁻¹, and where such bonds swing, as in a molecular ion, this method can overstate four-phonon scattering.", "A separate calculation of its harmonic spectrum, by frozen waves, found no imaginary mode at its own wavevectors."]}, "run_times": {"this_property": ["Drawing of randomly displaced supercells: 12 s on 4 vCPUs (AMD EPYC).", "r²SCAN single point, 74 runs: from 10 s (156 atoms, 1 k-point) to 80 s (260 atoms, 4 k-points) on 16 vCPUs (AMD EPYC), summing to 38 min.", "r²SCAN DFPT permittivity and Born charges with their ground state (52 atoms, 16 k-points, further k-points of its own for the field's response): 53 s on 16 vCPUs (AMD EPYC).", "phono3py and FourPhonon, phonon Boltzmann transport with three-phonon scattering and randomly sampled four-phonon processes, after a fit of force constants to given forces (52 atoms, 75 three-phonon q-points): 21 min on 16 vCPUs (Intel Xeon).", "Together these used 16 vCPU-hours."]}}